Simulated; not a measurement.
{"formula": "Zn2Sn2Sb3P", "space_group": "C2", "property": "Seebeck coefficient against doping and temperature", "of": {"carriers": "electrons"}, "method": {"name": "Boltzmann equation at a constant relaxation time, on HSE06's bands with spin–orbit coupling, as our own script fitted them to its levels and r²SCAN's", "program": "The DFT code and BoltzTraP2 26.3.1", "known_error": "In our tests on 16 doped crystals with gaps under 1 eV in r²SCAN, it missed 66 measured coefficients by 20 μV/K in the median, and nine in ten by under 70."}, "notes": ["Each mass is that of one parabolic band with as many electrons and the same conductivity or Seebeck coefficient. Those are of the electrons alone, and count the undoped crystal's own among them.", "The values without an axis are for grains of all orientations side by side. In so low a symmetry the axes are the conductivity's principal ones, which are found anew at each doping and temperature.", "While one sign of carrier conducts, the coefficient depends on how the relaxation time changes with energy, and not on its length. The second set of values has scattering in proportion to the density of states, which in doped crystals missed measurements by more, nearly always falling short, and sometimes had the wrong sign.", "Doping only moves the Fermi level in the static crystal's bands, which is crude at 10²¹ per cm³. Phonon drag and polarons are left out, and whether the crystal can be so doped or so heated isn't calculated.", "The remaining notes are on the crystal's structure and ground state.", "The ground state's two gaps alone don't show whether spin–orbit coupling has inverted the bands.", "With spin–orbit coupling a gap in r²SCAN+rVV10 is usually too narrow, unless the bands are inverted, so it needn't be nearer the real one than the gap without."], "caution": "Some of these results are doubtful; see the notes after them.", "values": {"net_doping_per_cm3": [1e+18, 1e+19, 1e+20, 1e+21], "seebeck_coefficient_microvolt_per_K": {"300 K": [-330, -155, -59, null], "600 K": [-442, -256, -122, -66], "900 K": [-312, -334, -182, -92]}, "seebeck_coefficient_with_scattering_by_density_of_states_microvolt_per_K": {"300 K": [-234, -90, -16, null], "600 K": [-348, -168, -38, 7], "900 K": [-254, -225, -71, 6]}, "seebeck_coefficient_by_axis_microvolt_per_K": {"best conducting": {"300 K": [-331, -155, -58, null], "600 K": [-440, -256, -120, -67], "900 K": [-265, -330, -180, -94]}, "second": {"300 K": [-328, -155, -60, null], "600 K": [-443, -258, -124, -70], "900 K": [-331, -337, -186, -98]}, "third": {"300 K": [-329, -154, -59, null], "600 K": [-443, -256, -121, -59], "900 K": [-370, -334, -179, -82]}}, "conductivity_over_relaxation_time_1e18_per_ohm_m_s": {"300 K": [0.2, 1.8, 13, null], "600 K": [0.16, 1.5, 13, 80], "900 K": [0.24, 1.3, 11, 74]}, "conductivity_over_relaxation_time_by_axis_1e18_per_ohm_m_s": {"best conducting": {"300 K": [0.24, 2.2, 16, null], "600 K": [0.2, 1.9, 15, 96], "900 K": [0.31, 1.6, 14, 90]}, "second": {"300 K": [0.2, 1.8, 14, null], "600 K": [0.16, 1.6, 13, 86], "900 K": [0.24, 1.4, 12, 81]}, "third": {"300 K": [0.15, 1.4, 9.9, null], "600 K": [0.12, 1.2, 9.5, 56], "900 K": [0.17, 1.0, 8.6, 52]}}, "undoped_seebeck_coefficient_microvolt_per_K": {"300 K": -242, "600 K": -159, "900 K": -124}, "undoped_seebeck_coefficient_with_scattering_by_density_of_states_microvolt_per_K": {"300 K": -265, "600 K": -167, "900 K": -126}, "undoped_seebeck_coefficient_by_axis_microvolt_per_K": {"best conducting": {"300 K": 15, "600 K": -41, "900 K": -52}, "second": {"300 K": -366, "600 K": -212, "900 K": -153}, "third": {"300 K": -713, "600 K": -352, "900 K": -231}}, "undoped_conductivity_over_relaxation_time_1e18_per_ohm_m_s": {"300 K": 2.3e-05, "600 K": 0.015, "900 K": 0.18}, "undoped_conductivity_over_relaxation_time_by_axis_1e18_per_ohm_m_s": {"best conducting": {"300 K": 3.5e-05, "600 K": 0.022, "900 K": 0.25}, "second": {"300 K": 2.2e-05, "600 K": 0.015, "900 K": 0.18}, "third": {"300 K": 1.3e-05, "600 K": 0.0095, "900 K": 0.12}}, "undoped_carriers_of_each_sign_per_cm3": {"300 K": 70000000000000.0, "600 K": 5.9e+16, "900 K": 8.5e+17}, "fermi_level_above_the_conduction_band_bottom_eV": {"300 K": [-0.02, 0.05, 0.21, null], "600 K": [-0.12, 0.0, 0.19, 0.49], "900 K": [-0.23, -0.07, 0.15, 0.47]}, "conductivity_mass_in_electron_masses": {"300 K": [0.14, 0.16, 0.21, null], "600 K": [0.18, 0.18, 0.22, 0.35], "900 K": [0.21, 0.21, 0.25, 0.38]}, "seebeck_mass_in_electron_masses": {"300 K": [0.28, 0.3, 0.43, null], "600 K": [0.34, 0.36, 0.49, 1.1], "900 K": [0.45, 0.46, 0.59, 1.1]}, "highest_power_factor_over_relaxation_time_1e10_W_per_m_K2_s": {"300 K": 10, "600 K": 35, "900 K": 64}, "doping_at_that_power_factor_per_cm3": {"300 K": 9e+20, "600 K": 9e+20, "900 K": 9e+20}, "seebeck_coefficient_at_that_power_factor_microvolt_per_K": {"300 K": -37, "600 K": -69, "900 K": -98}, "with_a_coefficient_of_at_least_100_microvolt_per_K": {"highest_power_factor_over_relaxation_time_1e10_W_per_m_K2_s": {"300 K": 4.4, "600 K": 23, "900 K": 63}, "doping_at_that_power_factor_per_cm3": {"300 K": 2e+19, "600 K": 2e+20, "900 K": 8e+20}, "seebeck_coefficient_at_that_power_factor_microvolt_per_K": {"300 K": -123, "600 K": -100, "900 K": -101}}, "gap_of_these_bands_eV": 0.55}, "structure": {"cell": {"a": 13.663, "b": 6.126, "c": 6.108, "beta": 116.38}, "sites": [["Zn", "4c", 0.1148, 0, 0.8399], ["Sn", "4c", 0.1212, 0.4611, 0.3856], ["Sb", "2a", 0, 0.7525, 0], ["Sb", "4c", 0.2494, 0.7282, 0.7824], ["P", "2b", 0, 0.2131, 0.5]], "relaxed_in": "r²SCAN+rVV10", "starting_structure": "a calculated one from the Open Quantum Materials Database"}, "ground_state": {"method": "r²SCAN+rVV10", "program": "dft", "energy_above_hull_meV_per_atom": 21, "magnetic_order": "none"}, "notes_on_the_results": {"notes": ["The bands are r²SCAN's, corrected by a fit to HSE06's own levels at 45 k-points. Near the edges the fit misses a point that is left out of it by about 7 meV, on average.", "The bands have a gap of 0.55 eV, against a gap of 0.21 eV in r²SCAN with spin–orbit coupling. HSE06 was made self-consistent on a thin k-mesh, which can widen a narrow gap by about 0.05 eV.", "Within 0.3 eV of their bottom, the conduction bands have minima at Γ (one valley) and at the zone-boundary point k = (0.5, 0.5, −0.5) (2 valleys, 0.02 eV higher). Here k is in the reciprocal axes of the conventional cell. Valleys with a barrier of under 15 meV between them count as one. Where two bands cross, the interpolation can make the crossing look like a valley.", "The sums count the calculated bands' states within 1.2 eV of the band edges, with BoltzTraP2's limit on the Fermi function's argument (fd._FD_XMAX) set to 60. For the second set, our script finds the mean squared velocity at each energy in bins of 0.005 meV, on up to eight randomly shifted k-meshes.", "BoltzTraP2 interpolated the bands from 649 k-points that symmetry leaves distinct, and misses further points near the edges by about 2 meV. As a check, the sums were repeated with those further points in the interpolation, with other random shifts. That changes the given tables of Seebeck coefficients and conductivities by 6% or less, with a coefficient's size taken as at least 86 μV/K and at most 500.", "The undoped crystal's own electrons and holes change the coefficient by 10 μV/K or more up to 10¹⁸ per cm³ at 900 K, and the second set's often at heavier doping and lower temperature too. Those values hang on the gap, and on giving electrons and holes the same relaxation time.", "The undoped values hang on the gap, and the coefficient above all on the assumption that electrons and holes have the same relaxation time. At 300 and 600 K they hold only for a perfect crystal, since a real one's defects can outnumber so few carriers.", "A null Seebeck coefficient at one doping is where the Fermi level would lie over 0.5 eV beyond the gap, which wasn't calculated.", "The highest power factor is sought among the dopings of 10¹⁷ to 10²¹ per cm³ that give the coefficient the carriers' own sign, and leave the Fermi level within 0.5 eV of the gap. At 300, 600 and 900 K its coefficient is under 100 μV/K in size, so the carriers' own conduction of heat would leave a poor thermoelectric.", "The remaining notes are on the crystal's structure and ground state.", "In r²SCAN+rVV10, a gap as narrow as this crystal's is often half the real one, or less."]}, "run_times": {"this_property": ["r²SCAN single point, 2 runs (8 atoms): 11 s (36 k-points) and 37 s (200 k-points) on 4 vCPUs (Intel Xeon).", "r²SCAN single point with band energies, 3 runs (8 atoms, 96 k-points): from 8 s (bands at 5 k-points) to 37 s (bands at 185 k-points) on 4 vCPUs (Intel Xeon 6975P-C), summing to 60 s.", "r²SCAN+SOC single point with band energies, 11 runs (8 atoms, 75 k-points): from 10 s (bands at 5 k-points) to 54 s (bands at 133 k-points) on 16 vCPUs (AMD EPYC), summing to 5.5 min.", "Gaussian-process model of a hybrid's correction to the bands, 3 runs: 3 to 4 s each on 4 vCPUs (AMD EPYC), summing to 11 s.", "HSE06+SOC single point with band energies, 2 runs (8 atoms, 16 k-points, light settings): 2.4 min (bands at 17 k-points) and 2.9 min (bands at 21 k-points) on 16 vCPUs (AMD EPYC).", "BoltzTraP2, band interpolation and Boltzmann transport, 2 runs (8 atoms, 14 bands): 1.7 min (649 irreducible k-points) and 1.7 min (685 irreducible k-points) on 4 vCPUs (Intel Xeon).", "BoltzTraP2, band interpolation and search for valleys (8 atoms, 14 bands, 649 irreducible k-points): 24 s on 4 vCPUs (AMD EPYC).", "Together these used 3.3 vCPU-hours."]}}